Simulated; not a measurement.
{"formula": "Na2CaSbH", "space_group": "P4/mmm", "property": "band gap", "method": {"name": "HSE06, without phonons or spin–orbit coupling, but for the values that name the coupling", "program": "dft", "known_error": "In our tests on 150 semiconductors to which it gave 1 to 4 eV, HSE06 missed the measured gap by 0.3 eV on average, and was up to about 1 eV too narrow in ionic ones."}, "notes": ["The change that spin–orbit coupling makes to the gap is from HSE06 made self-consistent with it.", "In our tests on 16 gaps under 4 eV, HSE06 with the coupling was 0.2 eV narrower than measured on average, and it can be 1 eV narrower in an ionic crystal."], "values": {"band_gap_eV": 1.08, "gap_type": "indirect", "valence_top_at": "M", "conduction_bottom_at": "A", "least_direct_gap_eV": 2.13, "least_direct_gap_at": "Γ", "band_gap_with_spin_orbit_eV": 0.98, "least_direct_gap_with_spin_orbit_eV": 1.93}, "structure": {"cell": {"a": 4.638, "c": 5.025}, "sites": [["Na", "2e", 0, 0.5, 0.5], ["Ca", "1a", 0, 0, 0], ["Sb", "1c", 0.5, 0.5, 0], ["H", "1b", 0, 0, 0.5]], "relaxed_in": "r²SCAN", "starting_structure": "a calculated one from the Alexandria database"}, "ground_state": {"method": "r²SCAN", "program": "dft", "energy_above_hull_meV_per_atom": 20, "band_gap_eV": 0.92, "band_gap_with_spin_orbit_eV": 0.75, "magnetic_order": "none"}, "run_times": {"this_property": ["HSE06 single point with band energies (5 atoms, 128 k-points, bands at 1 k-point): 10 s on 16 vCPUs (Intel Xeon).", "HSE06 single point (5 atoms, 32 k-points): 7 s on 16 vCPUs (Intel Xeon).", "HSE06+SOC single point (5 atoms, 32 k-points): 16 s on 16 vCPUs (Intel Xeon).", "Together these used 8.8 vCPU-minutes."]}}